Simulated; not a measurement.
{"formula": "C17H16BrNO", "space_group": "P2_1", "property": "effective masses", "method": {"name": "r²SCAN+rVV10 without spin–orbit coupling or phonons, as the bare bands' conductivity masses, averaged over each edge's carriers at 300 K", "program": "The DFT code and BoltzTraP2 26.3.1"}, "notes": ["A carrier's mass is the harmonic mean over directions.", "The distance to the next band is the least at one k-point, among the states within 0.1 eV of the edge.", "A density-of-states mass gives the effective density of states at 300 K, and can lie under the conductivity mass where a band isn't parabolic.", "Values are capped at 50 mₑ. A heavier mass is only rough, and the interpolation's noise can make it far too light.", "Coordinates of k are in the reciprocal axes of the conventional cell.", "The remaining notes are on the crystal's structure and ground state.", "In a crystal of molecules, the gap in r²SCAN+rVV10 was typically 35 to 45% narrower than by G₀W₀ in our tests."], "structure": {"cell": {"a": 8.167, "b": 5.215, "c": 16.074, "beta": 92.5}, "sites": [["C", "2a", 0.0237, 0, 0.3552], ["C", "2a", 0.0475, 0.6372, 0.7212], ["C", "2a", 0.0612, 0.4595, 0.7962], ["C", "2a", 0.109, 0.1643, 0.4203], ["C", "2a", 0.148, 0.471, 0.948], ["C", "2a", 0.1564, 0.5763, 0.8686], ["C", "2a", 0.217, 0.7613, 0.7046], ["C", "2a", 0.2359, 0.5799, 0.0146], ["C", "2a", 0.2554, 0.7927, 0.8572], ["C", "2a", 0.3292, 0.7998, 0.005], ["C", "2a", 0.338, 0.9047, 0.9263], ["C", "2a", 0.332, 0.4786, 0.5945], ["C", "2a", 0.3427, 0.5691, 0.6763], ["C", "2a", 0.4135, 0.8105, 0.2994], ["C", "2a", 0.4272, 0.7185, 0.3806], ["C", "2a", 0.4452, 0.3034, 0.5664], ["C", "2a", 0.4719, 0.484, 0.729], ["H", "2a", 0.0319, 0.3018, 0.2669], ["H", "2a", 0.0615, 0.9085, 0.1846], ["H", "2a", 0.0588, 0.358, 0.422], ["H", "2a", 0.0729, 0.3026, 0.9569], ["H", "2a", 0.1107, 0.0731, 0.4813], ["H", "2a", 0.1175, 0.2789, 0.7778], ["H", "2a", 0.236, 0.1813, 0.4015], ["H", "2a", 0.1973, 0.9042, 0.6552], ["H", "2a", 0.2353, 0.5485, 0.5518], ["H", "2a", 0.3619, 0.024, 0.7726], ["H", "2a", 0.3129, 0.7484, 0.258], ["H", "2a", 0.3358, 0.5877, 0.4028], ["H", "2a", 0.3937, 0.8904, 0.0575], ["H", "2a", 0.41, 0.0765, 0.9179], ["H", "2a", 0.4365, 0.2362, 0.5026], ["H", "2a", 0.4849, 0.5564, 0.7922], ["O", "2a", 0.0167, 0.7679, 0.3625], ["N", "2a", 0.2682, 0.8999, 0.7791], ["Br", "2a", 0.2291, 0.4212, 0.1214]], "relaxed_in": "r²SCAN+rVV10", "starting_structure": "a measured one from the Crystallography Open Database"}, "values": {"electron_mass_mₑ": 4.0, "electron_masses_by_direction_mₑ": {"at 7° from a": 3.0, "along b": 3.1, "at 7° from the normal to the ab plane": 12}, "electron_density_of_states_mass_mₑ": 3.1, "effective_density_of_conduction_states_at_300_K_per_cm3": 1.4e+20, "conduction_bottom_at": "Γ", "distance_to_the_next_conduction_band_eV": 0.01, "hole_mass_mₑ": 8.0, "hole_masses_by_direction_mₑ": {"along b": 3.2, "at 2° from a": 18, "at 2° from the normal to the ab plane": "over 50"}, "hole_density_of_states_mass_mₑ": 5.3, "effective_density_of_valence_states_at_300_K_per_cm3": 3.1e+20, "valence_top_at": "zone-boundary point k = (0, 0, 0.5)", "distance_to_the_next_valence_band_eV": 0.04}, "ground_state": {"method": "r²SCAN+rVV10", "program": "dft", "energy_above_hull_meV_per_atom": 202, "magnetic_order": "none"}, "notes_on_the_results": {"notes": ["The valence band comes within 0.02 eV of its top at Γ too.", "Holes, whose edge lies at the zone-boundary point k = (0, 0, 0.5): 3.19 mₑ along b, 18.0 at 2° from a and 240 at 2° from the normal to the ab plane, with a harmonic mean of 8.03. Their band comes within 0.02 eV of that edge at Γ, where the gap counts as direct. Their density-of-states mass, with all bands and valleys, is 5.33 mₑ. At the edge's own wavevector, the next band lies 0.14 eV lower. Among the states within 0.1 eV of the edge, that vertical distance falls to about 0.04 eV.", "The remaining notes are on the crystal's structure and ground state.", "Its volume ends 7% smaller than in the measured structure from which it began. The calculation leaves out thermal and zero-point expansion."], "on_the_method": {"known_error": "We have no test on crystals of molecules or on bands as narrow as its electrons' and holes', whose masses depend strongly on the functional, and whose real carriers often hop as small polarons."}}, "run_times": {"this_property": ["r²SCAN+rVV10 single point with band energies, 5 runs (72 atoms, 12 k-points): from 27 s (bands at 47 k-points) to 3.3 min (bands at 320 k-points) on 16 vCPUs, summing to 8.2 min.", "BoltzTraP2, band interpolation and Boltzmann transport (72 atoms, 5 bands, 192 irreducible k-points): 3 s on 4 vCPUs (Intel Xeon).", "Together these used 2.2 vCPU-hours."]}}